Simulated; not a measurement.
{"formula": "CoNi2AuAl4", "space_group": "R-3m", "property": "magnetic ground state among collinear orders", "method": {"name": "r²SCAN", "program": "dft", "known_error": "On metals of V to Ni other than oxides and halides in our tests, it told rightly whether a magnet has a net moment or is an antiferromagnet in 82 of 96, made strong magnets' net moments 14% too large on average, and gave moments to 13 of 22 that have no magnetic order. Its competing phases and elements may have used any of our builds. Put on one zero, their energies agreed within 0.13 meV per atom in nine of ten, but about one magnetic run in fifty ended in another state."}, "notes": ["The moments are spins alone, and a site's is that within a sphere whose radius is about 0.4 of its atom's shortest bond.", "The values with spin–orbit coupling rest on a further run, with no atom moved and the spins started along c. All the others leave it out.", "r²SCAN puts the magnetic metals Cr, Fe and Co too low in energy beside many of their compounds, so one that has been made can seem unstable, most of all where that element is among its competing phases.", "Plain r²SCAN's moments in the antiferromagnetic metals that we tested were about right where the measured ones are large, but 1 to 2 μB too high where those are about 2 μB or less. Plain r²SCAN also gives moments, small or large, to many metals that have no magnetic order."], "caution": "Some of these results are doubtful; see the notes after them.", "structure": {"cell": {"a": 4.138, "c": 20.762}, "sites": [["Co", "3a", 0, 0, 0], ["Ni", "6c", 0, 0, 0.2548], ["Au", "3b", 0, 0, 0.5], ["Al", "6c", 0, 0, 0.117], ["Al", "6c", 0, 0, 0.3707]], "relaxed_in": "r²SCAN", "starting_structure": "a calculated one from the Alexandria database"}, "values": {"magnetic_order": "antiferromagnetic", "kind_of_order_is_decided_in_this_method": true, "net_moment_μB_per_formula_unit": 0.0, "site_moments_μB": {"Co": [1.0, -1.0], "Ni": [0.25, -0.25]}, "with_spin_orbit": {"sizes_of_spin_moments_μB": {"Co": 0.97, "Ni": 0.23}}, "without_it_on_the_same_k_points": {"sizes_of_spin_moments_μB": {"Co": 0.97, "Ni": 0.23}}, "list_of_orders": [{"order": "the ground state's order (spins opposed in none of the Co–Co pairs at 4.13 Å, none at 7.16 Å and all at 7.33 Å)", "energy_meV_per_magnetic_atom": -17.5}, {"order": "spins opposed in 2/3 of the Co–Co pairs at 4.13 Å, 2/3 at 7.16 Å and 2/3 at 7.33 Å", "energy_meV_per_magnetic_atom": -6.8}, {"order": "parallel spins", "energy_meV_per_magnetic_atom": 0}, {"order": "spins opposed in 2/3 of the Co–Co pairs at 4.13 Å, 1/3 at 7.16 Å and 1/3 at 7.33 Å", "energy_meV_per_magnetic_atom": 18.0}]}, "ground_state": {"method": "r²SCAN", "program": "dft", "energy_above_hull_meV_per_atom": 74}, "notes_on_the_results": {"notes": ["By their coarse meshes of k-points, the list's energies can be several meV off.", "Spins are parallel out to 7.17 Å, and opposed in all of the Co–Co pairs at 7.32 Å and in none at 8.28 Å. The spins form alternating (001) layers, 6.9 Å apart.", "This is the lowest state found from six collinear starts. The list's distances and energies, per Co, are from rougher runs with fewer k-points, on the structure relaxed from parallel spins. With the two compared states relaxed and with the full k-points, this state lies 14.3 meV per Co below parallel spins. The list leaves out further states, from +28 up."]}}